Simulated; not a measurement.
{"formula": "La5Si3", "space_group": "I4/mcm", "property": "a calculation that gave no result", "of": {"calculation": "the vibrations' shifts with pressure"}, "method": {"name": "the vibrations' shifts with pressure, for the crystal as relaxed in r²SCAN", "program": "dft"}, "notes": ["The remaining notes are on the crystal's structure and ground state.", "r²SCAN can give a metal moments that are too large, or that the real one lacks, and can choose the wrong order."], "caution": "The crystal's structure or ground state is in some doubt; see the notes after the results.", "structure": {"cell": {"a": 8.035, "c": 14.037}, "sites": [["La", "4c", 0, 0, 0], ["La", "16l", 0.1789, 0.6789, 0.1471], ["Si", "4a", 0, 0, 0.25], ["Si", "8h", 0.3887, 0.8887, 0]], "relaxed_in": "r²SCAN", "starting_structure": "a measured one from the Crystallography Open Database"}, "ground_state": {"method": "r²SCAN", "program": "dft", "energy_above_hull_meV_per_atom": 0, "magnetic_order": "ferromagnetic"}, "notes_on_the_results": {"notes": ["The force constants of the relaxed, squeezed and stretched cells couldn't all be had. The electrons settled in another magnetic state.", "The remaining notes are on the crystal's structure and ground state.", "Learned potentials relaxed some other structures of this formula and put them higher, and DFT didn't calculate them, so one may still be lower."]}, "run_times": {"this_calculation": ["r²SCAN relaxation in a fixed cell, 5 runs (16 atoms, 200 k-points, spin-polarised): from 39 s (3 steps) to 68 s (4 steps) on 16 vCPUs (AMD EPYC), summing to 4.2 min.", "r²SCAN finite-difference Γ-point phonons with their ground state (16 atoms, 200 k-points, spin-polarised): 12 min on 16 vCPUs (AMD EPYC).", "Together these used 4.4 vCPU-hours."]}}